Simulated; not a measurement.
{"formula": "AgCuZnSiTe4", "space_group": "I-4", "property": "self-trapping of a carrier as a small polaron", "of": {"carrier": "electron"}, "method": {"name": "r²SCAN+rVV10 supercell at one k-point, searched from several distortions in PBEsol, with the carrier's self-interaction avoided by taking its energy from an orbital of the distorted, neutral cell and its forces from a run with a twentieth of it", "program": "VASP 6.6.1, with our DFT code for the permittivities", "known_error": "In 34 cases in oxides and halides, of which only three were free holes, it agreed with measurement on whether a carrier traps itself."}, "notes": ["A starting distortion around a single atom was calculated for Si, and for no other element.", "Only a few of the crystal's bonds and sites were distorted, so a trap elsewhere isn't ruled out.", "The values leave out spin–orbit coupling.", "The remaining notes are on the crystal's structure and ground state.", "The ground state's two gaps alone don't show whether spin–orbit coupling has inverted the bands.", "r²SCAN+rVV10 puts Cu's and Ag's filled d levels too high, so such a compound's gap is typically 0.6 to 1.1 eV too narrow, and can close.", "With spin–orbit coupling a gap in r²SCAN+rVV10 is usually too narrow, unless the bands are inverted, so it needn't be nearer the real one than the gap without."], "structure": {"cell": {"a": 6.038, "c": 12.176}, "sites": [["Ag", "2a", 0, 0, 0], ["Cu", "2b", 0, 0, 0.5], ["Zn", "2c", 0, 0.5, 0.25], ["Si", "2d", 0, 0.5, 0.75], ["Te", "8g", 0.228, 0.2461, 0.6266]], "relaxed_in": "r²SCAN+rVV10", "starting_structure": "a calculated one from the Open Quantum Materials Database"}, "values": {"trapping_energy_eV": 0.0}, "ground_state": {"method": "r²SCAN+rVV10", "program": "our DFT code", "energy_above_hull_meV_per_atom": 28, "magnetic_order": "none"}, "notes_on_the_results": {"notes": ["The supercell has 48 atoms, and its images lie 11.3 Å apart. In that cell, at one mean-value k-point, away from Γ, VASP relaxed one starting distortion with PBEsol, in which it never bound the electron, and then that one with r²SCAN+rVV10. In r²SCAN+rVV10, at that k-point, the undistorted cell's lowest empty orbital is 50% on Te, 22% on Si, 14% on Zn and 8% on Cu, counting only what lies within spheres about the atoms, which would miss much of it if it is s-like.", "No self-trapped electron was found. From the likeliest starting structure it spread too far to count as localised in both functionals, even when the forces that it exerts on the atoms were artificially increased. So the trapping energy is given as 0. A large polaron, wider than the cell, isn't ruled out."]}, "run_times": {"this_property": ["Our DFT code, r²SCAN single point, 2 runs (8 atoms): 7 s (4×4×4 k-mesh) and 31 s (200 k-points) on 4 vCPUs (Intel Xeon).", "Our DFT code, r²SCAN single point with band energies, 2 runs (8 atoms, 5×5×5 k-mesh): 6 s (bands at 3 k-points) and 46 s (bands at 97 k-points) on 4 vCPUs.", "Our DFT code, r²SCAN DFPT permittivity and Born charges with their ground state (8 atoms, 4×4×4 k-mesh): 3.7 min on 16 vCPUs (AMD EPYC).", "Our DFT code, r²SCAN DFPT Γ-point phonons with their ground state (8 atoms, 4×4×4 k-mesh): 13 min on 16 vCPUs (AMD EPYC).", "pydefect, finite-size charge corrections: 2 s on 4 vCPUs (AMD EPYC)."]}}